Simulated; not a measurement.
{"material": "amorphous SiO₂/largely crystalline HfO₂ with an oxide layer of Y", "family": "dipole layers between amorphous silica and largely crystalline hafnia", "design": {"dopant": "Y", "codopant": null, "share": 50}, "added_cations_1e14_per_cm2": {"Y": 7.26}, "method": "Learned potentials made this structure. NEP89 quenched the two films, and PET-MAD relaxed them, and then, with every mass set to 25 u, melted the middle of the stack at 5000 K, held it at 3200 K for 4.5 ps, cooled it to 1400 K in 9 ps and then to 100 K, and relaxed it. r²SCAN at 500 eV (PAW, Γ point, dipole correction) then relaxed it for up to 12 steps, towards 0.12 eV/Å. Atoms tagged 0 stayed where the potentials put them, and those tagged 2 moved as one body. The undoped stacks' and crystalline oxides' values were calculated beforehand in the DFT code, with the same PAW files. A threshold shift is the vacuum step of a blank, which is the same stack with a layer of HfO₂, less this stack's.", "check_against_measurements": "This method missed its check: for six elements, differences between mean shifts were 0.32 V off, where 0.25 was allowed and predicting no change gives 0.44. That supports a large change's direction, and not its size. The other quantities are unchecked. Measured with Y alone, in other stacks: −0.14 V for 0.1 nm of its oxide, and −0.22 V for 0.7 nm (Zheng et al., IEEE Transactions on Electron Devices, 2022).", "limits": "There is no silicon channel, gate metal or fixed charge, and the layer was put at the interface by hand. The potentials have no explicit long-range electrostatics. PET-MAD's energies favour large dipoles more than r²SCAN's do, so it probably exaggerates differences between layers. The slab's free faces can set its gap. The melt's height is fixed by an assumed volume for each oxide, which the added thickness mostly repeats.", "note": "This is one small glass. Its step scatters from glass to glass by 0.6 to 1.2 V, depending on the layer, so only the mean of many is a prediction. A state's shares are as the DFT code divides it among the atoms, and another division would give other shares.", "zero_of_the_shifts": "The blank only adds HfO₂ to HfO₂, which should shift nothing, yet its vacuum step lies 0.26 ± 0.05 V from that of the stack with no layer, for an unknown cause. So the zero of these shifts is unsure by about that much, and those from the blank were mostly more negative than the measured ones.", "threshold_shift_of_all_cells_V": {"mean": -0.468, "standard_error": 0.07, "cells": 128, "mean_from_the_stack_with_no_layer": -0.203}, "r2SCAN": {"vacuum_step_hafnia_less_silica_eV": -0.785, "slab_gap_eV": 4.271, "highest_filled_state_shares": {"O": 0.94, "Si": 0.0, "Hf": 0.06, "Y": 0.0}, "lowest_empty_state_shares": {"O": 0.38, "Si": 0.0, "Hf": 0.61, "Y": 0.01}, "threshold_shift_V": -0.808, "largest_force_left_eV_per_angstrom": 0.357, "dopants": {"Y": {"effective_coordination_number": 5.43, "oxygen_bond_angstrom": 2.283, "share_of_its_oxygens_on_Si": 0.36, "share_of_its_oxygens_on_Hf": 0.7}}, "Si_O_Si_bridges": 42, "oxygens_on_one_Si": 12, "O_O_bonds": 0}, "structure_from_the_learned_potentials": {"cell_angstrom": [10.5, 10.5, 29.0], "elements": "O O O Si O O Si O O Si Si Si O O Si Si O Si O Si O Si Si Si O O Si O Si O O O Si Si O O Si O O Si O O Si O O O O O O O O O O Si O Si Si O O Si O O O O O O O O Si O O O O O O O Hf Hf Hf Hf Hf Hf O Hf O Hf O O O O Hf O Hf O O O Hf O O Hf O O O O O O Hf Hf O O O O Hf Hf O O O O O O O O O O Hf O O O O O Hf Hf Hf Hf O Hf O Hf O O O O O Hf O O O O O O O Y O O Y Y O Y Y Y O Y Y O", "tags": "10010000100000111011110111110010001010000100001011110011000110000111010121122221211111121222112222112211111121212121211121222121221122221212122111111111111111111111", "positions_angstrom": [[10.15, 10.058, 10.7], [1.394, 6.51, 7.513], [8.62, 4.161, 5.256], [9.499, 6.068, 10.631], [8.257, 10.079, 8.795], [5.277, 7.773, 5.727], [3.845, 8.242, 6.295], [9.301, 0.424, 6.694], [5.179, 8.012, 10.438], [4.896, 7.31, 9.006], [1.675, 0.043, 8.881], [8.517, 4.153, 8.383], [9.757, 8.275, 7.427], [2.667, 0.768, 7.844], [8.618, 10.404, 10.338], [6.874, 2.124, 11.284], [5.925, 1.181, 12.178], [6.628, 7.547, 6.581], [4.357, 5.727, 9.581], [0.991, 10.377, 11.551], [3.926, 2.829, 9.914], [8.059, 8.446, 12.329], [4.367, 3.67, 6.298], [5.346, 7.455, 12.006], [8.302, 1.349, 11.04], [8.72, 1.384, 15.228], [5.842, 4.526, 12.683], [8.778, 7.087, 11.743], [2.022, 5.938, 6.13], [6.277, 7.185, 8.148], [7.681, 9.316, 11.029], [3.202, 4.806, 6.164], [3.911, 0.792, 6.833], [8.727, 9.536, 7.345], [4.441, 4.053, 11.958], [3.847, 7.892, 7.899], [8.734, 2.704, 16.168], [3.892, 2.138, 5.875], [4.679, 3.568, 7.887], [0.535, 7.675, 8.233], [0.061, 2.708, 6.424], [2.278, 4.783, 10.937], [7.195, 4.681, 5.926], [7.486, 8.92, 6.513], [1.434, 8.998, 8.477], [0.747, 5.16, 5.413], [7.247, 3.422, 16.452], [3.81, 9.864, 6.053], [10.416, 6.999, 9.619], [6.454, 2.407, 9.723], [6.5, 8.275, 12.899], [1.004, 1.215, 12.454], [7.202, 4.192, 7.464], [10.064, 4.243, 6.075], [6.06, 5.987, 12.02], [1.295, 4.854, 12.254], [5.148, 2.332, 8.816], [7.341, 6.294, 5.865], [0.371, 0.977, 8.68], [3.792, 4.423, 10.464], [2.174, 0.049, 10.423], [2.702, 7.331, 5.541], [9.688, 4.899, 7.526], [8.979, 2.593, 8.5], [5.714, 4.137, 5.448], [10.345, 4.994, 11.514], [9.459, 3.98, 15.381], [8.484, 5.087, 9.739], [9.943, 1.676, 7.548], [3.969, 7.551, 12.757], [5.21, 1.019, 7.829], [1.123, 9.241, 12.668], [10.082, 0.68, 23.745], [4.812, 1.248, 17.517], [8.404, 8.35, 18.362], [1.333, 3.073, 21.729], [3.085, 4.49, 22.21], [1.333, 1.828, 23.316], [8.338, 7.072, 23.32], [3.0, 7.724, 17.266], [6.585, 4.492, 22.209], [1.403, 6.238, 19.733], [0.441, 8.856, 15.347], [8.25, 6.969, 19.83], [4.72, 6.352, 17.08], [4.075, 0.116, 16.052], [9.906, 6.393, 16.383], [8.344, 8.322, 21.737], [5.612, 4.428, 14.257], [1.334, 5.601, 21.929], [10.086, 9.737, 22.223], [1.336, 8.322, 21.736], [2.419, 3.497, 18.304], [10.125, 6.924, 20.185], [10.089, 8.369, 23.699], [3.084, 8.371, 23.693], [8.334, 1.826, 23.315], [3.082, 3.123, 23.685], [3.361, 7.181, 19.325], [8.254, 5.376, 16.404], [10.083, 3.122, 23.69], [4.833, 0.352, 21.926], [10.166, 10.067, 20.136], [7.249, 6.775, 15.563], [6.512, 9.928, 20.016], [10.002, 10.278, 17.65], [4.9, 8.722, 19.66], [1.476, 10.343, 18.975], [4.836, 5.605, 21.921], [7.665, 1.632, 19.208], [6.582, 3.122, 23.68], [2.894, 4.68, 20.079], [3.082, 9.739, 22.219], [5.689, 7.868, 16.008], [3.089, 5.928, 23.738], [8.125, 5.431, 18.435], [8.336, 0.349, 21.93], [10.112, 4.32, 20.145], [1.731, 1.74, 18.842], [6.598, 4.085, 20.065], [3.084, 0.682, 23.741], [2.086, 6.709, 15.893], [1.332, 0.35, 21.932], [4.831, 3.079, 21.726], [6.584, 9.74, 22.218], [1.321, 5.157, 18.074], [6.586, 5.929, 23.737], [4.988, 8.824, 17.696], [8.34, 3.073, 21.728], [8.337, 5.602, 21.926], [10.199, 8.273, 17.019], [8.528, 3.527, 19.379], [4.832, 1.828, 23.31], [4.837, 7.075, 23.316], [10.085, 5.927, 23.742], [10.086, 4.488, 22.214], [4.47, 3.574, 18.344], [1.336, 7.074, 23.321], [1.156, 7.964, 18.339], [6.587, 8.371, 23.69], [3.188, 9.864, 20.056], [4.835, 8.327, 21.734], [6.582, 0.682, 23.739], [8.555, 10.32, 19.08], [1.316, 6.052, 13.351], [2.669, 3.529, 16.297], [8.69, 9.483, 13.433], [2.534, 9.826, 17.337], [1.65, 3.648, 13.327], [6.213, 7.142, 19.843], [9.413, 2.802, 17.646], [2.229, 7.9, 13.949], [4.82, 1.6, 14.745], [7.035, 3.535, 12.096], [1.102, 4.889, 15.398], [6.923, 0.424, 13.99], [3.837, 8.517, 15.443], [5.502, 1.922, 19.516], [4.908, 5.481, 19.278], [3.052, 1.973, 13.219], [2.413, 0.591, 14.783], [4.977, 3.35, 16.07], [0.173, 0.177, 14.337], [6.051, 9.805, 15.545]]}, "structure_after_r2SCAN": {"cell_angstrom": [10.5, 10.5, 29.0], "elements": "O O O Si O O Si O O Si Si Si O O Si Si O Si O Si O Si Si Si O O Si O Si O O O Si Si O O Si O O Si O O Si O O O O O O O O O O Si O Si Si O O Si O O O O O O O O Si O O O O O O O Hf Hf Hf Hf Hf Hf O Hf O Hf O O O O Hf O Hf O O O Hf O O Hf O O O O O O Hf Hf O O O O Hf Hf O O O O O O O O O O Hf O O O O O Hf Hf Hf Hf O Hf O Hf O O O O O Hf O O O O O O O Y O O Y Y O Y Y Y O Y Y O", "tags": "10010000100000111011110111110010001010000100001011110011000110000111010121122221211111121222112222112211111121212121211121222121221122221212122111111111111111111111", "positions_angstrom": [[10.184, 9.999, 10.665], [1.394, 6.51, 7.513], [8.62, 4.161, 5.256], [9.621, 5.914, 10.578], [8.257, 10.079, 8.795], [5.277, 7.773, 5.727], [3.845, 8.242, 6.295], [9.301, 0.424, 6.694], [5.213, 8.064, 10.401], [4.896, 7.31, 9.006], [1.675, 0.043, 8.881], [8.517, 4.153, 8.383], [9.757, 8.275, 7.427], [2.667, 0.768, 7.844], [8.621, 10.139, 10.354], [6.785, 1.967, 11.155], [5.638, 1.199, 11.972], [6.628, 7.547, 6.581], [4.46, 5.747, 9.557], [1.021, 10.308, 11.539], [4.053, 2.842, 9.987], [8.291, 8.164, 12.324], [4.367, 3.67, 6.298], [5.602, 7.225, 11.765], [8.075, 0.952, 11.179], [8.964, 1.246, 14.76], [6.294, 4.585, 12.384], [9.052, 6.798, 11.861], [2.022, 5.938, 6.13], [6.277, 7.185, 8.148], [7.867, 8.852, 10.915], [3.202, 4.806, 6.164], [3.911, 0.792, 6.833], [8.727, 9.536, 7.345], [4.752, 4.162, 11.949], [3.847, 7.892, 7.899], [8.991, 2.653, 15.527], [3.892, 2.138, 5.875], [4.679, 3.568, 7.887], [0.535, 7.675, 8.233], [0.061, 2.708, 6.424], [2.455, 4.798, 10.833], [7.195, 4.681, 5.926], [7.486, 8.92, 6.513], [1.434, 8.998, 8.477], [0.747, 5.16, 5.413], [7.528, 3.277, 16.011], [3.81, 9.864, 6.053], [10.451, 6.96, 9.608], [6.536, 2.358, 9.607], [6.682, 7.918, 12.857], [0.948, 1.036, 12.555], [7.202, 4.192, 7.464], [10.064, 4.243, 6.075], [6.486, 5.887, 11.434], [1.379, 4.619, 12.043], [5.148, 2.332, 8.816], [7.341, 6.294, 5.865], [0.371, 0.977, 8.68], [3.974, 4.457, 10.488], [2.184, 0.148, 10.406], [2.702, 7.331, 5.541], [9.688, 4.899, 7.526], [8.979, 2.593, 8.5], [5.714, 4.137, 5.448], [10.487, 4.686, 11.192], [9.52, 3.892, 14.585], [8.481, 5.072, 9.723], [9.943, 1.676, 7.548], [4.314, 6.903, 12.606], [5.21, 1.019, 7.829], [1.41, 9.048, 12.41], [10.526, 0.354, 23.1], [5.076, 0.567, 17.478], [8.793, 8.077, 17.933], [1.777, 2.748, 21.084], [3.529, 4.165, 21.565], [1.776, 1.502, 22.672], [8.782, 6.747, 22.675], [3.369, 7.458, 16.649], [7.028, 4.166, 21.564], [1.82, 5.929, 19.108], [0.892, 8.413, 14.97], [8.648, 6.597, 19.269], [5.318, 5.882, 16.291], [4.463, -0.103, 15.711], [10.248, 5.977, 15.945], [8.788, 7.996, 21.092], [6.459, 4.89, 13.952], [1.778, 5.275, 21.284], [10.529, 9.411, 21.578], [1.78, 7.997, 21.092], [2.86, 3.129, 17.78], [10.547, 6.618, 19.55], [10.532, 8.043, 23.054], [3.528, 8.045, 23.048], [8.778, 1.5, 22.67], [3.526, 2.798, 23.04], [3.803, 6.857, 18.635], [8.417, 5.298, 15.676], [10.527, 2.796, 23.045], [5.277, 0.027, 21.281], [10.591, 9.776, 19.457], [7.94, 7.15, 15.268], [6.954, 9.699, 19.387], [10.189, 9.992, 16.828], [5.369, 8.479, 18.945], [1.948, 10.008, 18.507], [5.28, 5.279, 21.277], [8.164, 1.416, 18.474], [7.025, 2.796, 23.036], [3.366, 4.366, 19.452], [3.526, 9.413, 21.574], [6.009, 7.568, 15.114], [3.533, 5.602, 23.093], [8.445, 5.21, 17.741], [8.78, 0.023, 21.286], [10.493, 4.038, 19.494], [2.066, 1.409, 18.286], [7.067, 3.855, 19.45], [3.527, 0.357, 23.096], [2.636, 6.22, 15.351], [1.776, 0.025, 21.287], [5.275, 2.753, 21.081], [7.027, 9.414, 21.573], [1.73, 4.77, 17.513], [7.029, 5.603, 23.092], [5.388, 8.328, 16.986], [8.784, 2.748, 21.084], [8.78, 5.276, 21.281], [10.411, 7.869, 16.535], [8.953, 3.323, 18.598], [5.276, 1.503, 22.666], [5.281, 6.749, 22.671], [10.528, 5.601, 23.097], [10.529, 4.163, 21.569], [4.929, 3.229, 17.703], [1.78, 6.748, 22.676], [1.516, 7.623, 17.722], [7.03, 8.045, 23.045], [3.619, 9.492, 19.482], [5.279, 8.001, 21.089], [7.025, 0.356, 23.094], [8.955, 10.057, 18.43], [1.235, 5.799, 13.118], [3.053, 3.224, 15.776], [8.85, 9.301, 13.3], [2.892, 9.51, 16.843], [1.926, 3.426, 13.009], [6.621, 6.893, 19.217], [9.929, 2.778, 16.849], [2.438, 7.539, 13.514], [5.205, 1.602, 14.579], [7.229, 3.313, 11.971], [1.31, 4.558, 15.111], [7.211, 0.442, 13.682], [4.068, 8.364, 14.881], [6.012, 1.612, 19.03], [5.377, 5.19, 18.641], [3.386, 1.75, 12.997], [2.786, 0.424, 14.534], [5.273, 3.64, 15.523], [0.538, -0.054, 14.467], [6.292, 9.618, 15.006]]}, "run_times": ["melt and quench of 2 cells with the learned potential PET-MAD, 64 runs (164 atoms): 2,638 to 8,267 s each on 4 vCPUs (AMD EPYC, Intel Xeon).", "r²SCAN relaxation, 128 runs (164 atoms): 107 to 719 s each on 16 vCPUs (AMD EPYC, Intel Xeon).", "HSE06 single point, 4 runs (164 atoms): 399 to 619 s each on 16 vCPUs (AMD EPYC, Intel Xeon)."]}